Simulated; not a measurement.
{"material": "amorphous Ca₀.₈Al₀.₂O₁.₁ on SiGe", "family": "amorphous insulators on silicon, germanium and other cubic channels", "design": {"channel": "SiGe", "host": "Ca", "guest": "Al", "share": 0.2, "nitrogen": 0}, "what": "one periodic stack of amorphous Ca₀.₈Al₀.₂O₁.₁ and SiGe(001), with two interfaces", "formula": "Al12Ca48Ge44O82Si44", "method": "A stack is periodic, with two abrupt interfaces on SiGe(001), and has no native oxide, interlayer, hydrogen or fixed charge. The insulator has just enough extra anions to take the electrons of the faces' cut bonds. The channel is an unstrained, ordered cell of eight atoms, and not a random alloy. The insulator was melted and quenched between the faces by the learned potential PET-MAD, with every mass set to 25 u, under restraints that keep the channel whole, its back bonds free of anions, the anions apart and the film unpolarised. Then r²SCAN relaxed it for up to about eight steps at one k-point, with the channel's inner planes held, and lined up the two sides by the potentials at their atoms. The insulator's edges are medians over 6 cells of the glass alone, which PET-MAD quenched and r²SCAN relaxed. They are from PBE0 with 1/ε∞ of exact exchange, in one snapshot of PET-MAD's zero-point and 300 K vibrations. The channel's edges are HSE06's at r²SCAN's lattice, with the valence edge raised as spin–orbit coupling raises r²SCAN's. The code is our DFT code, but for the channel's lattice and spin–orbit shift and the glass's ε∞, which are VASP's.", "check_against_measurements": {"summary": "This method failed its check, against internal photoemission from one group on 12 channels and photoemission from seven groups on silicon. Between channels, a change in the insulator's conduction edge over the channel's valence edge was 0.68 eV off (root mean square), where 0.5 was allowed and predicting no change gives 0.70. A change of insulator was 0.69 eV off for electrons, against 0.64, and 0.87 for holes, against 0.92. Without silica, both were about twice as far off as predicting no change. Against internal photoemission, the conduction edges of insulators other than silica lay 0.5 eV too low on silicon, on average, and 0.5 eV too high on germanium. Barriers for holes were 0.7 eV too high on average, and Al₂O₃'s and HfO₂'s on silicon 0.9 to 2.3 eV too high. Nine of the alloy channels weren't compared, SiGe among them. The channel's gap, which the barrier for electrons subtracts, is unchecked, as are the density, the permittivity and the bonds.", "properties": {}}, "caveats": ["The potential feels no long-range field, and it sets where the ions near the interface end up, and so the interface's dipole. Melting eight pairs again in r²SCAN moved their mean barriers by up to 0.7 eV, and the standard errors leave that out.", "A stack has a gap if r²SCAN gives it over 0.3 eV at its one k-point. The others are averaged in, and the mean is unsound if they are the majority.", "By our own rule, a cell is partly crystallised if its cations' strongest Bragg peak is over half a perfect crystal's. Glassy ones have 0.15 to 0.4 of it, and some lie between.", "The hybrid's gaps of these glasses can miss those of real films by about 2 eV either way. Silica's is 9.9 eV against a measured 8.9 (Afanas'ev and Stesmans, 2000)."], "this_stack": {"electron_barrier_ev": 2.137, "hole_barrier_ev": 2.454, "r2scan_gap_at_one_k_point_ev": 1.112}, "mean_of_all_stacks": {"electron_barrier_ev": 1.905, "hole_barrier_ev": 2.688, "percent_with_a_gap": 100.0}, "partly_crystallised": false, "strongest_bragg_peak_of_the_cations": 0.174, "mean_atom_of_the_channel_faces": {"bonds_to_insulator_anions": 2.0, "bonds_to_insulator_cations": 0.0, "bonds_along_the_face": 0.0, "share_with_under_four_bonds": 0.0}, "largest_force_left_ev_angstrom": 0.059, "quench_ps": 13.8, "structure_from_learned_potential": {"lattice_angstrom": [[11.106, 0.0, 0.0], [0.0, 11.106, 0.0], [0.0, 0.0, 33.991]], "sites_fractional": [["Si", 0.992, 0.98, 0.4128], ["Ge", 0.2774, 0.2718, 0.4118], ["Si", 0.0358, 0.5259, 0.4116], ["Ge", 0.2489, 0.7274, 0.3989], ["Si", 0.5356, 0.021, 0.4118], ["Ge", 0.7453, 0.2287, 0.4054], ["Si", 0.4992, 0.4704, 0.4091], ["Ge", 0.7866, 0.7616, 0.4116], ["Si", 0.1305, 0.3794, 0.3701], ["Ge", 0.3888, 0.1233, 0.3709], ["Si", 0.1231, 0.8772, 0.3677], ["Ge", 0.3954, 0.6079, 0.3649], ["Si", 0.6277, 0.3683, 0.3662], ["Ge", 0.89, 0.1142, 0.3676], ["Si", 0.6312, 0.8726, 0.3721], ["Ge", 0.8938, 0.6236, 0.3683], ["Si", 0.0075, 0.2516, 0.3286], ["Ge", 0.2508, 0.0051, 0.3288], ["Si", 0.0062, 0.7522, 0.3261], ["Ge", 0.2491, 0.4991, 0.3259], ["Si", 0.503, 0.248, 0.3265], ["Ge", 0.7483, 0.9988, 0.3277], ["Si", 0.5094, 0.7519, 0.3283], ["Ge", 0.7518, 0.5037, 0.3283], ["Si", 0.1223, 0.125, 0.2859], ["Ge", 0.3778, 0.375, 0.2859], ["Si", 0.1223, 0.625, 0.2859], ["Ge", 0.3778, 0.875, 0.2859], ["Si", 0.6223, 0.125, 0.2859], ["Ge", 0.8778, 0.375, 0.2859], ["Si", 0.6223, 0.625, 0.2859], ["Ge", 0.8778, 0.875, 0.2859], ["Si", 0.0027, 0.0, 0.2451], ["Ge", 0.2472, 0.25, 0.2451], ["Si", 0.0027, 0.5, 0.2451], ["Ge", 0.2472, 0.75, 0.2451], ["Si", 0.5027, 0.0, 0.2451], ["Ge", 0.7472, 0.25, 0.2451], ["Si", 0.5027, 0.5, 0.2451], ["Ge", 0.7472, 0.75, 0.2451], ["Si", 0.1223, 0.375, 0.2042], ["Ge", 0.3778, 0.125, 0.2042], ["Si", 0.1223, 0.875, 0.2042], ["Ge", 0.3778, 0.625, 0.2042], ["Si", 0.6223, 0.375, 0.2042], ["Ge", 0.8778, 0.125, 0.2042], ["Si", 0.6223, 0.875, 0.2042], ["Ge", 0.8778, 0.625, 0.2042], ["Si", 0.0027, 0.25, 0.1634], ["Ge", 0.2472, 0.0, 0.1634], ["Si", 0.0027, 0.75, 0.1634], ["Ge", 0.2472, 0.5, 0.1634], ["Si", 0.5027, 0.25, 0.1634], ["Ge", 0.7472, 0.0, 0.1634], ["Si", 0.5027, 0.75, 0.1634], ["Ge", 0.7472, 0.5, 0.1634], ["Si", 0.1223, 0.125, 0.1225], ["Ge", 0.3778, 0.375, 0.1225], ["Si", 0.1223, 0.625, 0.1225], ["Ge", 0.3778, 0.875, 0.1225], ["Si", 0.6223, 0.125, 0.1225], ["Ge", 0.8778, 0.375, 0.1225], ["Si", 0.6223, 0.625, 0.1225], ["Ge", 0.8778, 0.875, 0.1225], ["Si", 0.9994, 0.0064, 0.0807], ["Ge", 0.2506, 0.2462, 0.0802], ["Si", 0.0012, 0.5027, 0.0808], ["Ge", 0.245, 0.7531, 0.0802], ["Si", 0.5037, 0.0004, 0.0804], ["Ge", 0.7487, 0.2488, 0.0794], ["Si", 0.5007, 0.5022, 0.0833], ["Ge", 0.7504, 0.7484, 0.0825], ["Si", 0.1147, 0.3695, 0.0411], ["Ge", 0.3924, 0.1311, 0.0368], ["Si", 0.1207, 0.8857, 0.0395], ["Ge", 0.3837, 0.6281, 0.0418], ["Si", 0.6174, 0.3802, 0.0422], ["Ge", 0.8795, 0.128, 0.0357], ["Si", 0.6229, 0.8679, 0.0421], ["Ge", 0.887, 0.6386, 0.0394], ["Si", 0.0248, 0.2339, 0.9937], ["Ge", 0.2428, 0.0211, 0.9979], ["Si", 0.9823, 0.7913, 0.9961], ["Ge", 0.258, 0.4879, 0.0052], ["Si", 0.4864, 0.2883, 0.996], ["Ge", 0.7526, 0.9817, 0.9993], ["Si", 0.525, 0.7295, 0.9999], ["Ge", 0.7341, 0.5216, 0.005], ["Ca", 0.851, 0.7591, 0.6178], ["Ca", 0.8802, 0.5086, 0.8412], ["O", 0.0233, 0.0237, 0.8807], ["O", 0.7964, 0.825, 0.8911], ["Ca", 0.5666, 0.9451, 0.7664], ["Ca", 0.5826, 0.9795, 0.5264], ["O", 0.6031, 0.8536, 0.5798], ["O", 0.706, 0.2003, 0.6159], ["O", 0.208, 0.5332, 0.626], ["Ca", 0.8431, 0.9167, 0.7882], ["O", 0.9859, 0.2895, 0.9521], ["Ca", 0.6275, 0.5396, 0.6556], ["O", 0.2359, 0.6706, 0.5271], ["O", 0.201, 0.8879, 0.6919], ["O", 0.6695, 0.9352, 0.8262], ["O", 0.7607, 0.4084, 0.5292], ["Ca", 0.004, 0.5033, 0.9476], ["Ca", 0.0125, 0.2613, 0.4625], ["Ca", 0.77, 0.1982, 0.5129], ["O", 0.3111, 0.6586, 0.7094], ["O", 0.0546, 0.0521, 0.4475], ["O", 0.7648, 0.3082, 0.6868], ["O", 0.5547, 0.7624, 0.8832], ["Ca", 0.2733, 0.5041, 0.8288], ["Ca", 0.0858, 0.2916, 0.5774], ["O", 0.6368, 0.1206, 0.4233], ["Al", 0.5134, 0.7802, 0.6158], ["Ca", 0.2929, 0.8544, 0.8172], ["Ca", 0.3915, 0.6049, 0.4873], ["O", 0.9864, 0.4725, 0.5746], ["Ca", 0.9606, 0.0149, 0.5571], ["O", 0.8918, 0.7101, 0.7671], ["O", 0.4551, 0.3599, 0.6211], ["Ca", 0.2258, 0.7152, 0.6498], ["Ca", 0.238, 0.8637, 0.5664], ["Ca", 0.5702, 0.5189, 0.8383], ["Ca", 0.8284, 0.0176, 0.9056], ["O", 0.0548, 0.7646, 0.616], ["O", 0.8523, 0.9461, 0.6471], ["Ca", 0.5839, 0.3369, 0.7636], ["Ca", 0.3101, 0.4322, 0.6735], ["Ca", 0.0641, 0.6514, 0.5599], ["Ca", 0.1407, 0.7927, 0.4816], ["Ca", 0.4158, 0.2993, 0.5027], ["Ca", 0.7644, 0.4856, 0.4671], ["O", 0.9948, 0.1921, 0.5245], ["O", 0.5858, 0.8205, 0.6602], ["O", 0.2088, 0.0388, 0.8167], ["O", 0.4819, 0.979, 0.4535], ["Al", 0.6824, 0.8057, 0.8564], ["O", 0.898, 0.8763, 0.4296], ["O", 0.8021, 0.2797, 0.4509], ["Al", 0.0583, 0.0007, 0.8307], ["Ca", 0.7136, 0.3038, 0.9181], ["O", 0.7415, 0.4891, 0.7758], ["O", 0.6289, 0.6356, 0.983], ["O", 0.2902, 0.7821, 0.8829], ["Ca", 0.3355, 0.1792, 0.609], ["Ca", 0.8654, 0.4699, 0.7194], ["O", 0.4726, 0.0494, 0.8661], ["O", 0.5347, 0.279, 0.9518], ["O", 0.7253, 0.6767, 0.829], ["Ca", 0.5602, 0.2624, 0.6662], ["O", 0.3775, 0.889, 0.7485], ["O", 0.9811, 0.0505, 0.7884], ["O", 0.4508, 0.79, 0.9652], ["O", 0.3926, 0.3836, 0.4282], ["O", 0.2652, 0.2829, 0.879], ["Ca", 0.0115, 0.5129, 0.6412], ["Ca", 0.4889, 0.9519, 0.9233], ["O", 0.8251, 0.6203, 0.6701], ["O", 0.6358, 0.7204, 0.7502], ["O", 0.7405, 0.9736, 0.7343], ["O", 0.3188, 0.7707, 0.4444], ["Ca", 0.6009, 0.6573, 0.546], ["O", 0.1485, 0.0412, 0.5856], ["O", 0.6839, 0.0234, 0.9553], ["Al", 0.3968, 0.8681, 0.4769], ["O", 0.2763, 0.2702, 0.5503], ["O", 0.2846, 0.9361, 0.5051], ["O", 0.4969, 0.7802, 0.5036], ["O", 0.2801, 0.9783, 0.9493], ["O", 0.2185, 0.5332, 0.9569], ["Ca", 0.9952, 0.7772, 0.89], ["O", 0.0408, 0.1225, 0.6963], ["Ca", 0.7477, 0.7999, 0.7005], ["O", 0.8769, 0.8832, 0.9806], ["O", 0.9613, 0.2749, 0.6329], ["Ca", 0.4108, 0.9296, 0.6777], ["Ca", 0.191, 0.1146, 0.5132], ["Ca", 0.841, 0.1014, 0.6982], ["Al", 0.4157, 0.697, 0.8696], ["Ca", 0.3635, 0.3961, 0.921], ["O", 0.2296, 0.2436, 0.4603], ["O", 0.566, 0.5316, 0.4451], ["O", 0.4794, 0.4795, 0.5297], ["O", 0.3637, 0.3703, 0.9904], ["O", 0.7102, 0.4548, 0.8774], ["O", 0.7941, 0.4704, 0.9605], ["O", 0.0431, 0.403, 0.6966], ["O", 0.0197, 0.8392, 0.8271], ["Ca", 0.8348, 0.8121, 0.507], ["Ca", 0.6001, 0.3371, 0.5719], ["O", 0.2104, 0.2639, 0.651], ["O", 0.0511, 0.7369, 0.9584], ["O", 0.5122, 0.4338, 0.7059], ["Ca", 0.7363, 0.621, 0.9158], ["O", 0.5586, 0.1477, 0.7965], ["Ca", 0.3611, 0.1792, 0.8315], ["Ca", 0.2579, 0.7522, 0.9459], ["Ca", 0.3556, 0.4961, 0.5818], ["O", 0.0185, 0.8363, 0.5293], ["O", 0.7609, 0.4397, 0.6108], ["O", 0.0721, 0.5777, 0.8141], ["Al", 0.8328, 0.4914, 0.566], ["Al", 0.6102, 0.0837, 0.8422], ["Ca", 0.1643, 0.1343, 0.911], ["O", 0.7798, 0.9947, 0.5266], ["O", 0.4379, 0.4238, 0.7965], ["Al", 0.7454, 0.6492, 0.7784], ["O", 0.3629, 0.8306, 0.6185], ["O", 0.4824, 0.0875, 0.6499], ["O", 0.5201, 0.6251, 0.606], ["O", 0.7694, 0.6929, 0.4575], ["Al", 0.0688, 0.2629, 0.6732], ["O", 0.9332, 0.5902, 0.8965], ["O", 0.7165, 0.1491, 0.8734], ["Al", 0.8063, 0.3037, 0.6356], ["Ca", 0.6592, 0.004, 0.6237], ["Ca", 0.0674, 0.9675, 0.647], ["O", 0.9746, 0.467, 0.4493], ["Al", 0.0369, 0.716, 0.7927], ["O", 0.4071, 0.6796, 0.817], ["Al", 0.2607, 0.7941, 0.73], ["Ca", 0.4614, 0.6032, 0.7512], ["O", 0.8119, 0.6504, 0.5574], ["O", 0.5663, 0.1853, 0.5283], ["Ca", 0.1352, 0.0275, 0.7477], ["O", 0.1544, 0.7891, 0.767], ["O", 0.1346, 0.6317, 0.4247], ["O", 0.1321, 0.1366, 0.9821], ["O", 0.4097, 0.5438, 0.8818]]}, "structure_after_r2scan": {"lattice_angstrom": [[11.106, 0.0, 0.0], [0.0, 11.106, 0.0], [0.0, 0.0, 33.991]], "sites_fractional": [["Si", 0.9828, 0.9818, 0.4087], ["Ge", 0.2656, 0.2711, 0.4107], ["Si", 0.0293, 0.5178, 0.4095], ["Ge", 0.2249, 0.7389, 0.3995], ["Si", 0.5294, 0.0142, 0.4101], ["Ge", 0.7288, 0.23, 0.407], ["Si", 0.4906, 0.4701, 0.4128], ["Ge", 0.7752, 0.7628, 0.4135], ["Si", 0.1274, 0.3778, 0.3679], ["Ge", 0.381, 0.1217, 0.3716], ["Si", 0.11, 0.8783, 0.3633], ["Ge", 0.3887, 0.6209, 0.3713], ["Si", 0.6148, 0.3691, 0.3672], ["Ge", 0.8789, 0.1238, 0.3681], ["Si", 0.6291, 0.8714, 0.3707], ["Ge", 0.8821, 0.6218, 0.3697], ["Si", 0.0043, 0.2508, 0.3276], ["Ge", 0.2488, 0.0025, 0.3275], ["Si", 0.9965, 0.7461, 0.3251], ["Ge", 0.2527, 0.5035, 0.3273], ["Si", 0.4981, 0.2448, 0.3265], ["Ge", 0.7473, 0.9981, 0.3272], ["Si", 0.5056, 0.7499, 0.3285], ["Ge", 0.7463, 0.4985, 0.3284], ["Si", 0.1223, 0.125, 0.2859], ["Ge", 0.3778, 0.375, 0.2859], ["Si", 0.1223, 0.625, 0.2859], ["Ge", 0.3778, 0.875, 0.2859], ["Si", 0.6223, 0.125, 0.2859], ["Ge", 0.8778, 0.375, 0.2859], ["Si", 0.6223, 0.625, 0.2859], ["Ge", 0.8778, 0.875, 0.2859], ["Si", 0.0027, 0.0, 0.2451], ["Ge", 0.2472, 0.25, 0.2451], ["Si", 0.0027, 0.5, 0.2451], ["Ge", 0.2472, 0.75, 0.2451], ["Si", 0.5027, 0.0, 0.2451], ["Ge", 0.7472, 0.25, 0.2451], ["Si", 0.5027, 0.5, 0.2451], ["Ge", 0.7472, 0.75, 0.2451], ["Si", 0.1223, 0.375, 0.2042], ["Ge", 0.3778, 0.125, 0.2042], ["Si", 0.1223, 0.875, 0.2042], ["Ge", 0.3778, 0.625, 0.2042], ["Si", 0.6223, 0.375, 0.2042], ["Ge", 0.8778, 0.125, 0.2042], ["Si", 0.6223, 0.875, 0.2042], ["Ge", 0.8778, 0.625, 0.2042], ["Si", 0.0027, 0.25, 0.1634], ["Ge", 0.2472, 0.0, 0.1634], ["Si", 0.0027, 0.75, 0.1634], ["Ge", 0.2472, 0.5, 0.1634], ["Si", 0.5027, 0.25, 0.1634], ["Ge", 0.7472, 0.0, 0.1634], ["Si", 0.5027, 0.75, 0.1634], ["Ge", 0.7472, 0.5, 0.1634], ["Si", 0.1223, 0.125, 0.1225], ["Ge", 0.3778, 0.375, 0.1225], ["Si", 0.1223, 0.625, 0.1225], ["Ge", 0.3778, 0.875, 0.1225], ["Si", 0.6223, 0.125, 0.1225], ["Ge", 0.8778, 0.375, 0.1225], ["Si", 0.6223, 0.625, 0.1225], ["Ge", 0.8778, 0.875, 0.1225], ["Si", 0.9992, 0.0053, 0.0805], ["Ge", 0.25, 0.246, 0.0807], ["Si", 0.9994, 0.5029, 0.081], ["Ge", 0.2448, 0.7524, 0.0805], ["Si", 0.5033, 0.9997, 0.0805], ["Ge", 0.7479, 0.2494, 0.0799], ["Si", 0.5, 0.5013, 0.0834], ["Ge", 0.749, 0.7493, 0.0822], ["Si", 0.1136, 0.3692, 0.0419], ["Ge", 0.3876, 0.127, 0.037], ["Si", 0.1174, 0.8792, 0.0392], ["Ge", 0.3819, 0.6273, 0.0419], ["Si", 0.6148, 0.377, 0.0421], ["Ge", 0.8775, 0.1281, 0.0359], ["Si", 0.6212, 0.8679, 0.0411], ["Ge", 0.8825, 0.6352, 0.0389], ["Si", 0.0256, 0.2321, 0.995], ["Ge", 0.2383, 0.0148, 0.9982], ["Si", 0.9773, 0.7857, 0.9955], ["Ge", 0.2552, 0.4866, 0.0059], ["Si", 0.48, 0.2842, 0.9972], ["Ge", 0.7531, 0.9818, 0.999], ["Si", 0.5222, 0.7277, 0.9995], ["Ge", 0.7294, 0.5176, 0.0045], ["Ca", 0.8026, 0.7515, 0.6225], ["Ca", 0.8647, 0.4885, 0.8397], ["O", 0.0116, 0.0253, 0.8773], ["O", 0.7819, 0.8088, 0.8893], ["Ca", 0.5391, 0.9255, 0.7665], ["Ca", 0.5253, 0.0167, 0.5193], ["O", 0.5622, 0.8456, 0.5659], ["O", 0.6762, 0.2038, 0.607], ["O", 0.1781, 0.5055, 0.6257], ["Ca", 0.8216, 0.9146, 0.7847], ["O", 0.9919, 0.2838, 0.9522], ["Ca", 0.596, 0.5326, 0.6515], ["O", 0.1592, 0.7186, 0.5227], ["O", 0.1925, 0.8707, 0.6846], ["O", 0.6518, 0.9223, 0.8251], ["O", 0.7139, 0.4359, 0.528], ["Ca", 0.9972, 0.4958, 0.9473], ["Ca", 0.9947, 0.2462, 0.4612], ["Ca", 0.7392, 0.2155, 0.516], ["O", 0.2864, 0.6368, 0.7056], ["O", 0.0421, 0.0369, 0.4478], ["O", 0.7381, 0.2767, 0.6817], ["O", 0.5261, 0.7662, 0.8811], ["Ca", 0.2512, 0.4832, 0.8319], ["Ca", 0.0516, 0.3151, 0.5729], ["O", 0.6277, 0.1138, 0.425], ["Al", 0.5054, 0.7418, 0.6009], ["Ca", 0.2515, 0.8271, 0.8138], ["Ca", 0.2729, 0.6121, 0.4845], ["O", 0.951, 0.4863, 0.5708], ["Ca", 0.9169, 0.0275, 0.5636], ["O", 0.8607, 0.7061, 0.7694], ["O", 0.4244, 0.3465, 0.6219], ["Ca", 0.2004, 0.692, 0.6454], ["Ca", 0.259, 0.8546, 0.56], ["Ca", 0.5523, 0.4963, 0.8387], ["Ca", 0.8196, 0.0021, 0.9021], ["O", 0.0093, 0.7337, 0.624], ["O", 0.8291, 0.9545, 0.6312], ["Ca", 0.5564, 0.3174, 0.763], ["Ca", 0.2826, 0.4127, 0.6744], ["Ca", 0.9992, 0.6842, 0.5591], ["Ca", 0.0509, 0.8337, 0.4788], ["Ca", 0.3712, 0.3031, 0.4991], ["Ca", 0.7694, 0.4904, 0.4654], ["O", 0.9683, 0.1952, 0.5246], ["O", 0.5875, 0.7609, 0.6469], ["O", 0.1971, 0.0249, 0.8122], ["O", 0.4782, 0.9547, 0.4501], ["Al", 0.6617, 0.7936, 0.8561], ["O", 0.8952, 0.8722, 0.4251], ["O", 0.7866, 0.2811, 0.4524], ["Al", 0.0462, 0.9957, 0.8276], ["Ca", 0.6997, 0.2825, 0.9177], ["O", 0.7205, 0.4723, 0.7777], ["O", 0.6249, 0.6323, 0.9827], ["O", 0.2592, 0.7596, 0.8816], ["Ca", 0.2998, 0.1645, 0.6095], ["Ca", 0.8257, 0.4369, 0.7171], ["O", 0.4603, 0.0527, 0.868], ["O", 0.524, 0.267, 0.9527], ["O", 0.6972, 0.657, 0.8314], ["Ca", 0.5342, 0.2393, 0.663], ["O", 0.3606, 0.8609, 0.7441], ["O", 0.9655, 0.0427, 0.7859], ["O", 0.4453, 0.787, 0.9651], ["O", 0.3788, 0.3832, 0.4281], ["O", 0.2449, 0.2845, 0.8774], ["Ca", 0.9767, 0.517, 0.6406], ["Ca", 0.4797, 0.9514, 0.9232], ["O", 0.7908, 0.5963, 0.6747], ["O", 0.6046, 0.6976, 0.7531], ["O", 0.7111, 0.9484, 0.7297], ["O", 0.2444, 0.8166, 0.4448], ["Ca", 0.544, 0.6003, 0.5188], ["O", 0.138, 0.0143, 0.5828], ["O", 0.6883, 0.0282, 0.9547], ["Al", 0.3646, 0.8686, 0.4738], ["O", 0.2423, 0.2689, 0.5526], ["O", 0.3165, 0.9725, 0.5097], ["O", 0.4257, 0.7415, 0.4943], ["O", 0.2724, 0.973, 0.9495], ["O", 0.2121, 0.5291, 0.9577], ["Ca", 0.9903, 0.7556, 0.8863], ["O", 0.0057, 0.0981, 0.6913], ["Ca", 0.7108, 0.7629, 0.7034], ["O", 0.8747, 0.8813, 0.9809], ["O", 0.9372, 0.2545, 0.6264], ["Ca", 0.4056, 0.8923, 0.6682], ["Ca", 0.1664, 0.1094, 0.5198], ["Ca", 0.8071, 0.0731, 0.6881], ["Al", 0.3935, 0.6864, 0.8679], ["Ca", 0.3514, 0.3879, 0.9215], ["O", 0.2079, 0.2403, 0.458], ["O", 0.571, 0.5131, 0.4488], ["O", 0.3834, 0.4862, 0.5194], ["O", 0.3602, 0.3691, 0.991], ["O", 0.6963, 0.4353, 0.8776], ["O", 0.788, 0.461, 0.9605], ["O", 0.0014, 0.3817, 0.6924], ["O", 0.0158, 0.8314, 0.8247], ["Ca", 0.7456, 0.8232, 0.5219], ["Ca", 0.5674, 0.3463, 0.5732], ["O", 0.1893, 0.2389, 0.6571], ["O", 0.0405, 0.729, 0.957], ["O", 0.4882, 0.4115, 0.7061], ["Ca", 0.7286, 0.6037, 0.9136], ["O", 0.5382, 0.1302, 0.7949], ["Ca", 0.3429, 0.1679, 0.8306], ["Ca", 0.249, 0.7476, 0.946], ["Ca", 0.3219, 0.4734, 0.5815], ["O", 0.9379, 0.8591, 0.5296], ["O", 0.7404, 0.4348, 0.6111], ["O", 0.0504, 0.5728, 0.8132], ["Al", 0.7952, 0.5044, 0.5666], ["Al", 0.5941, 0.0724, 0.8409], ["Ca", 0.14, 0.1406, 0.9113], ["O", 0.7237, 0.0233, 0.5376], ["O", 0.4136, 0.4015, 0.7983], ["Al", 0.7201, 0.6325, 0.7807], ["O", 0.354, 0.7803, 0.6133], ["O", 0.4641, 0.0604, 0.6413], ["O", 0.5118, 0.5862, 0.5892], ["O", 0.754, 0.7069, 0.4615], ["Al", 0.037, 0.2429, 0.6699], ["O", 0.9229, 0.5723, 0.8948], ["O", 0.7054, 0.1344, 0.871], ["Al", 0.7827, 0.2916, 0.6312], ["Ca", 0.6402, 0.0057, 0.6037], ["Ca", 0.0482, 0.9441, 0.6419], ["O", 0.9721, 0.4571, 0.4479], ["Al", 0.0127, 0.707, 0.7895], ["O", 0.3769, 0.6617, 0.816], ["Al", 0.2393, 0.7771, 0.7243], ["Ca", 0.4298, 0.5837, 0.7517], ["O", 0.7798, 0.6617, 0.5628], ["O", 0.5324, 0.2124, 0.5246], ["Ca", 0.1123, 0.0156, 0.7421], ["O", 0.1236, 0.7763, 0.7592], ["O", 0.1292, 0.6214, 0.4238], ["O", 0.1307, 0.133, 0.9841], ["O", 0.3991, 0.5341, 0.8824]]}, "definitions": "The barrier for holes is the channel's valence edge less the insulator's, and that for electrons is the insulator's conduction edge less the channel's. By our own rule, the glass's valence edge passes over one filled level for every 20 anions, which in oxides usually puts it 0.2 to 0.7 eV under the highest, and with nitrogen can put it further. Its conduction edge passes over up to as many empty levels that are spread over fewer than ten atoms.", "run_times": ["r²SCAN and HSE06 on the channel's crystal in our DFT code (8 atoms): 40 s on 16 vCPUs (AMD EPYC).", "melt, quench and vibrations of the glass with PET-MAD, 6 runs (105 atoms): 868 to 1,106 s each on 4 vCPUs (Intel Xeon).", "r²SCAN relaxation of the glass in our DFT code, 6 runs (105 atoms): 165 to 1,285 s each on 16 vCPUs (AMD EPYC, Intel Xeon).", "levels of the glass in our DFT code, once with HSE06 and twice with dielectric-dependent PBE0, 6 runs (105 atoms): 222 to 807 s each on 16 vCPUs (AMD EPYC, Intel Xeon).", "melt and quench of the insulator on the channel with PET-MAD, 10 runs (230 atoms): 510 to 1,354 s each on 16 vCPUs (AMD EPYC, Intel Xeon).", "r²SCAN relaxation of the stack in our DFT code, 10 runs (230 atoms): 364 to 640 s each on 16 vCPUs (Intel Xeon)."]}